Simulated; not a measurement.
{"formula": "(SCl3)(ICl4)", "space_group": "P2_1/c", "property": "Bader charges", "method": {"name": "r²SCAN+rVV10, with Bader's analysis of the density", "program": "our DFT code", "known_error": "In our tests on over 100 crystals, our DFT code's and VASP's mean charges of an element differed by 0.01 e in the median, and by about 0.3 e at most, in perchlorates, where our DFT code's match a calculation with all the electrons."}, "notes": ["Sites are numbered by element in the order of the structure's list, and are given only where an element's atoms differ by 0.05 e or more.", "A Bader charge is not an oxidation state: in a salt it's usually smaller, and in an alloy it also counts how the atoms share the space.", "Our own script averages the atoms' charges, and gives any maximum of the density on a bond between two like atoms of a non-metal or metalloid to those atoms.", "The values leave out spin–orbit coupling.", "The remaining notes are on the crystal's structure and ground state.", "In a crystal of molecules, the gap in r²SCAN+rVV10 was typically 35 to 45% narrower than by G₀W₀ in our tests."], "values": {"mean_charges_e": {"S": 0.97, "I": 1.16, "Cl": -0.3}, "charges_of_unlike_sites_e": {"Cl1": -0.13, "Cl2": -0.47, "Cl3": -0.48, "Cl4": -0.09, "Cl5": -0.11, "Cl6": -0.45, "Cl7": -0.41}, "mean_basin_volumes_Å3": {"S": 13.6, "I": 26.8, "Cl": 29.0}}, "structure": {"cell": {"a": 10.389, "b": 12.384, "c": 8.105, "beta": 109.14}, "sites": [["S", "4e", 0.1402, 0.0847, 0.2453], ["I", "4e", 0.2709, 0.596, 0.343], ["Cl", "4e", 0.0996, 0.1059, 0.4704], ["Cl", "4e", 0.1079, 0.0608, 0.8633], ["Cl", "4e", 0.1076, 0.7252, 0.4199], ["Cl", "4e", 0.2552, 0.5495, 0.7993], ["Cl", "4e", 0.2824, 0.1997, 0.2695], ["Cl", "4e", 0.4207, 0.0376, 0.7671], ["Cl", "4e", 0.4224, 0.7457, 0.3287]], "relaxed_in": "r²SCAN+rVV10", "starting_structure": "a measured one from the Crystallography Open Database"}, "ground_state": {"method": "r²SCAN+rVV10", "program": "our DFT code", "energy_above_hull_meV_per_atom": 0, "magnetic_order": "none"}, "run_times": {"this_property": ["Our DFT code, r²SCAN+rVV10 single point with Bader charges (36 atoms, 40 k-points): 17 s on 16 vCPUs (AMD EPYC)."]}}